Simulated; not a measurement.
{"formula": "InSnBr3", "space_group": "R-3", "property": "electric field gradients and quadrupole couplings", "method": {"name": "r²SCAN+rVV10", "program": "dft", "known_error": "In our tests on 74 crystals, 83 quadrupole couplings of various elements lay typically 10% from the measured ones, and within 25% four times in five, though small ones can be far off."}, "notes": ["The gradients are for atoms at rest. Vzz is the tensor's principal value of largest size. A coupling is the size of eQVzz/h, for the isotope's tabulated quadrupole moment Q (Stone, IAEA, INDC(NDS)-0833, 2021).", "Spin–orbit coupling is left out, which can move the gradients at and beside In and Sn. In our tests it moved some heavy elements' by next to nothing, and Bi's in Bi₂Se₃ by over half.", "The remaining notes are on the crystal's structure and ground state.", "The gap of a halide in r²SCAN+rVV10 is typically 25 to 35% too narrow, by our tests."], "caution": "The crystal's structure or ground state is in some doubt; see the notes after the results.", "structure": {"cell": {"a": 8.446, "c": 16.679}, "sites": [["In", "6c", 0, 0, 0.1043], ["Sn", "6c", 0, 0, 0.3481], ["Br", "18f", 0.0147, 0.2659, 0.2457]], "relaxed_in": "r²SCAN+rVV10", "starting_structure": "a calculated one from the Alexandria database"}, "values": {"sites": {"In": {"Vzz_1e21_V_per_m2": -2.75, "asymmetry": 0.0, "isotope": "115In", "quadrupole_coupling_size_MHz": 51.3, "highest_NQR_line_MHz": 8.54}, "Sn": {"Vzz_1e21_V_per_m2": -10.0, "asymmetry": 0.0}, "Br": {"Vzz_1e21_V_per_m2": 17.8, "asymmetry": 0.39, "Vzz_axis": "towards a neighbouring Sn", "isotope": "79Br", "quadrupole_coupling_size_MHz": 133, "highest_NQR_line_MHz": 68.2}}}, "ground_state": {"method": "r²SCAN+rVV10", "program": "dft", "energy_above_hull_meV_per_atom": 48, "magnetic_order": "none"}, "notes_on_the_results": {"notes": ["By Löwdin's projections, Br's p orbital along the axis of Vzz holds 1.66 electrons, and the two across it 1.84 each on average. These counts move charge from anions to cations, so they compare only between sites with like neighbours, and to about 0.03 electron. In our tests an imbalance of under 0.2 electron followed the gradient poorly.", "The remaining notes are on the crystal's structure and ground state.", "The crystal's relaxation moved far from the starting structure.", "Another structure of this formula, one from the Materials Project in space group Fmm2, lies 22 meV per atom below the crystal."]}, "run_times": {"this_property": ["r²SCAN+rVV10 single point with electric field gradients (10 atoms, 5×5×5 k-mesh): 22 s on 4 vCPUs (Intel Xeon).", "r²SCAN+rVV10 single point (10 atoms, 5×5×5 k-mesh): 36 s on 4 vCPUs (Intel Xeon).", "Together these used 3.9 vCPU-minutes."]}}